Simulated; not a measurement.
{"formula": "Cs6K3AlSb4", "space_group": "P6_3/mmc", "property": "relaxed structure and formation energy", "method": {"name": "r²SCAN+rVV10", "program": "dft"}, "notes": ["A learned potential took the relaxation's first steps, and DFT finished it. No distortion of lower symmetry was looked for, except any that an order of spins or orbitals brings, so the crystal may be unstable against one.", "The values with spin–orbit coupling rest on a further run, with no atom moved. All the others leave it out.", "The hull is built from a list of measured and predicted phases of these elements, in the same method. Most of those were relaxed by a learned potential and then loosely by DFT, which in a few left the potential's cell as it was.", "A label such as Sb1 counts that element's sites, in the structure's order.", "The formation energy is relative to bcc Cs, bcc K, fcc Al and rhombohedral Sb.", "Our list of phases has no other structure of this formula, so none was compared.", "Without spin–orbit coupling, a narrow gap in r²SCAN+rVV10 of a compound of Sb, Te, Hg or Tl can be too wide as well as too narrow."], "values": {"formation_energy_eV_per_atom": -0.636, "energy_above_hull_meV_per_atom": 0, "cohesive_energy_eV_per_atom": 2.23, "band_gap_eV": 1.12, "gap_is_direct": true, "least_direct_gap_eV": 1.12, "density_g_per_cm3": 3.99, "volume_Å3_per_atom": 42.5, "magnetic_order": "none", "formation_energy_with_spin_orbit_eV_per_atom": -0.638, "band_gap_with_spin_orbit_eV": 1.08, "least_direct_gap_with_spin_orbit_eV": 1.08, "dimensions_of_bonding": 3, "is_polar": false, "nearest_neighbours_Å": {"Al–Sb": 2.65, "K–Sb": 3.57, "Cs–K": 3.76}, "neighbours": {"Cs": "3 K (1 at 3.76 and 2 at 4.19 Å), 5 Sb (3 at 4.00 and 2 at 4.19 Å), 5 Cs (2 at 4.07, 2 at 4.09 and 1 at 4.75 Å) and 1 Al at 4.10 Å", "K": "4 Sb (2 at 3.57 and 2 at 3.65 Å), 6 Cs (2 at 3.76 and 4 at 4.19 Å), 2 K at 3.92 Å and 1 Al at 4.06 Å", "Al": "3 Sb at 2.65 Å, 3 K at 4.06 Å and 6 Cs at 4.10 Å", "Sb1": "6 K at 3.65 Å and 6 Cs at 4.00 Å [icosahedron]", "Sb2": "1 Al at 2.65 Å, 2 K at 3.57 Å and 8 Cs (4 at 4.00 and 4 at 4.19 Å)"}, "lowest_mixture_of_other_formulas": [{"formula": "Cs6AlSb3", "space_group": "P2_1/m", "share_of_atoms": 0.476, "formation_energy_eV_per_atom": -0.636}, {"formula": "CsK2Sb", "space_group": "Fm-3m", "share_of_atoms": 0.381, "formation_energy_eV_per_atom": -0.595, "structure_is_from": "the Materials Project"}, {"formula": "Cs2KAlSb2", "space_group": "Ibam", "share_of_atoms": 0.143, "formation_energy_eV_per_atom": -0.617, "structure_is_from": "our own calculations"}], "energy_above_that_mixture_meV_per_atom": -18}, "measured": ["Measured at an unlisted temperature: a = 11.017 Å and c = 11.588 Å (Somer et al., Zeitschrift für Kristallographie 195, 316, 1991; COD 8104445). The relaxed volume is 2.3% smaller. In the measured cell, the relaxed fractional coordinates put every atom within 0.02 Å of its measured place.", "Measured: volume 43.50 Å³/atom (diffraction)."], "structure": {"cell": {"a": 10.948, "c": 11.463}, "sites": [["Cs", "12k", 0.2094, 0.4188, 0.5426], ["K", "6h", 0.1193, 0.2386, 0.25], ["Al", "2c", "1/3", "2/3", 0.25], ["Sb", "2a", 0, 0, 0], ["Sb", "6h", 0.4731, 0.9462, 0.25]], "relaxed_in": "r²SCAN+rVV10", "before_relaxation": {"source": "a measured one from the Crystallography Open Database", "space_group": "P6_3/mmc", "cell": {"a": 11.017, "c": 11.588}, "sites": [["Cs", "12k", 0.2095, 0.419, 0.5432], ["K", "6h", 0.1183, 0.2366, 0.25], ["Al", "2c", "1/3", "2/3", 0.25], ["Sb", "2a", 0, 0, 0], ["Sb", "6h", 0.4724, 0.9448, 0.25]]}}, "notes_on_the_results": {"notes": ["The relaxed crystal is itself among the listed phases, one from the Materials Project, and the Materials Project or the COD lists a sample in its space group.", "No moments survive from a start with parallel spins.", "The band gap is direct, at Γ."], "on_the_method": {"known_error": "On compounds with a large volume per atom in our tests, it missed measured formation enthalpies by 0.06 eV per atom and volumes by 1.7% on average. Its competing phases and elements may have used any of our builds. Put on one zero, their energies agreed within 0.13 meV per atom in nine of ten, but about one magnetic run in fifty ended in another state."}}, "run_times": {"relaxation_and_ground_state": ["r²SCAN+rVV10 single point, 2 runs (28 atoms, 2×2×2 k-mesh): 26 s and 38 s (spin-polarised) on 4 vCPUs (AMD EPYC).", "r²SCAN+rVV10 relaxation, 2 runs (28 atoms): 19 s (2×2×2 k-mesh, 6 steps) and 21 s (4×4×4 k-mesh, 2 steps) on 16 vCPUs (AMD EPYC).", "r²SCAN+rVV10 single point with band energies, 2 runs (28 atoms, 18 k-points): 12 s (bands at 3 k-points) and 23 s (bands at 18 k-points) on 16 vCPUs (AMD EPYC).", "r²SCAN+rVV10+SOC single point with band energies (28 atoms, 2×2×2 k-mesh, bands at 5 k-points): 27 s on 16 vCPUs (AMD EPYC).", "Together these used 31 vCPU-minutes."]}}